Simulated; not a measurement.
{"formula": "Ca2CrN3", "space_group": "P-1", "property": "large polarons", "method": {"name": "r²SCAN, by Fröhlich's model and Feynman's solution of it, from the band masses, the Born charges and the vibrations at Γ", "program": "dft", "known_error": "In our tests on six simple semiconductors and halides, the electrons' coupling lay within 20% of the value that follows from measurements in five (listed by Devreese, arXiv:cond-mat/0004497) and was half of it in CuCl (whose measured phonon we took from memory), and holes, edges of d or f bands and compounds of Pb, Bi or Po weren't tested."}, "notes": ["Masses are in electron masses, at the polar phonons' energy from each band edge, and α is the Fröhlich coupling. The model leaves out short-range forces, which can trap a carrier whatever its α.", "Here k is in the reciprocal vectors of the cell that is given."], "caution": "Some of these results are doubtful; see the notes after them.", "structure": {"cell": {"a": 5.528, "b": 5.698, "c": 6.299, "alpha": 72.66, "beta": 67.87, "gamma": 63.8}, "sites": [["Ca", "2i", 0.0882, 0.186, 0.1749], ["Ca", "2i", 0.3435, 0.5523, 0.3011], ["Cr", "2i", 0.3546, 0.0592, 0.6885], ["N", "2i", 0.1083, 0.3659, 0.7455], ["N", "2i", 0.3094, 0.9001, 0.4921], ["N", "2i", 0.406, 0.8289, 0.9248]], "relaxed_in": "r²SCAN", "starting_structure": "a measured one from the Crystallography Open Database"}, "values": {"electron_frohlich_coupling": 1.88, "electron_polaron_binding_meV": 104, "electron_polaron_mass_m_e": 2.5, "hole_frohlich_coupling": 2.17, "hole_polaron_binding_meV": 120, "hole_polaron_mass_m_e": 4.1, "mean_longitudinal_polar_phonon_meV": 54}, "ground_state": {"method": "r²SCAN", "program": "dft", "energy_above_hull_meV_per_atom": 0, "magnetic_order": "none"}, "notes_on_the_results": {"notes": ["ε∞ is 6.56 and ε₀ is 15.7, and 1/ε∞ − 1/ε₀, as a mean over directions, is 0.0896. The longitudinal polar modes that screen most lie between 34 and 113 meV. One mean stands for them only roughly.", "Electrons, at a point near k = (0.09, −0.2, 0.2): the conductivity mass is 1.7, and α uses ⟨√m⟩² = 1.6. Summed over the polar modes, α is 1.88, and with a mean phonon of 54 meV the length √(ħ/2mω) is 6.6 Å. The polaron is bound by 104 meV, and its mass is 2.5.", "Holes, at a point near k = (0.13, 0.43, −0.09): the conductivity mass is 2.6, and α uses ⟨√m⟩² = 2.2. Summed over the polar modes, α is 2.17, and with a mean phonon of 54 meV the length √(ħ/2mω) is 5.7 Å. The polaron is bound by 120 meV, and its mass is 4.1. So heavy a carrier, with so short a length, may really be a small polaron, which this model doesn't describe. Another valley at a point near k = (0.38, −0.21, 0.39), 0.06 eV further from the gap, is left out.", "Each band within 0.12 eV of an edge is calculated out to 0.4 Å⁻¹ from it, and interpolated smoothly between the calculated directions. The conductivity mass is from the carriers' mean squared speed in those bands, by Boltzmann's weights. Their kT is set to two fifths of the phonons' energy, so that a parabolic band's current would be carried at that energy.", "For the coupling and the range of masses, a band is taken as a parabola in each direction, which understates α and the polaron's mass where it flattens further out. Where it doesn't reach the phonons' energy, the parabola is fitted where it comes nearest to that, and is rough. In the coupling, a split-off band counts by its Boltzmann factor at 300 K, or is left out if it's over 0.04 eV away and flat in some direction. A polaron's mass is the conductivity mass times the factor that Feynman's whole solution gives for the ellipsoid that best fits its band.", "With so narrow a calculated gap, ε∞ and a light band's mass can be far off, and the polarons' values with them.", "The remaining notes are on the crystal's structure and ground state.", "At its size, the gap in r²SCAN is typically 20 to 40% too narrow, by our tests, and can be under half the real one."]}, "run_times": {"this_property": ["r²SCAN DFPT Γ-point phonons, permittivity and Born charges with their ground state (12 atoms, 168 k-points, further k-points of its own for the field's response): 59 s on 16 vCPUs (AMD EPYC).", "r²SCAN single point with band energies, 2 runs (12 atoms, 60 k-points, bands at 393 k-points): 14 to 18 s each on 16 vCPUs (AMD EPYC).", "r²SCAN single point with band energies, 5 runs (12 atoms, 60 k-points): from 9 s (bands at 1 k-point) to 14 s (bands at 30 k-points) on 4 vCPUs (AMD EPYC), summing to 57 s.", "Together these used 28 vCPU-minutes."]}}